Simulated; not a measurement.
{"formula": "NaHgCl3", "space_group": "Pnma", "property": "orbital make-up of the electronic states", "method": {"name": "r²SCAN+rVV10, with Löwdin's projections of the states", "program": "our DFT code", "known_error": "In our tests on 61 crystals, our DFT code and VASP agreed within 0.05 eV on a centre and 1 point on a share nine times in ten, but another choice of orbitals often changes a share by 10 to 60% of itself, and typically moves a centre by 0.1 eV, or by 0.3 for an early metal's d and 0.7 for a metal's p."}, "notes": ["Our DFT code projects the states on free atoms' orbitals, made orthogonal by Löwdin's method, and our own script averages over energy, so counts and shares are approximate.", "A shell's centre is the mean energy of the middle 80% of its filled states, over all its element's atoms, and its marks are the means around their 10% and 90% points. Its count includes its share of the bonds, so a formally empty shell has one too.", "Energies are from the valence-band top, and states are counted down to −17 eV. A shell may have gaps between its marks, so its centre is a mean and needn't be a level. Weight in a distant band can pull a mark far out, and the centre too.", "The shares of the highest filled and the lowest empty state are means over any states that are degenerate with them. Those within 0.3 eV can differ, since a flatter band nearby can outweigh that state.", "These states are calculated without spin–orbit coupling, which would split Hg 5d.", "The remaining notes are on the crystal's structure and ground state.", "The gap of a halide in r²SCAN+rVV10 is typically 25 to 35% too narrow, by our tests."], "caution": "Some of these results are doubtful; see the notes after them.", "values": {"filled_shells": {"Hg 5d": {"electrons_per_atom": 9.9, "centre_eV": -5.21, "lower_mark_eV": -5.8, "upper_mark_eV": -3.4}, "Cl 3p": {"electrons_per_atom": 5.6, "centre_eV": -1.41, "lower_mark_eV": -3.7, "upper_mark_eV": -0.3}}, "shares_within_0.3_eV_of_the_valence_band_top_percent": {"Cl 3p": 91, "Hg 5d": 7, "the rest": 2}, "shares_within_0.3_eV_of_the_conduction_band_bottom_percent": {"Cl 3p": 30, "Hg 5d": 3, "the rest": 67}, "shares_of_the_highest_filled_state_percent": {"Cl 3p": 86, "Hg 5d": 12, "the rest": 3}, "shares_of_the_lowest_empty_state_percent": {"Cl 3p": 27, "Hg 5d": 3, "the rest": 70}}, "structure": {"cell": {"a": 8.219, "b": 4.063, "c": 15.493}, "sites": [["Na", "4c", 0.1287, 0.25, 0.0985], ["Hg", "4c", 0.1542, 0.25, 0.406], ["Cl", "4c", 0.1111, 0.25, 0.9151], ["Cl", "4c", 0.1478, 0.25, 0.5628], ["Cl", "4c", 0.5418, 0.25, 0.2327]], "relaxed_in": "r²SCAN+rVV10", "starting_structure": "a calculated one from the Materials Project"}, "ground_state": {"method": "r²SCAN+rVV10", "program": "our DFT code", "energy_above_hull_meV_per_atom": 46, "magnetic_order": "none"}, "notes_on_the_results": {"notes": ["The rest of the states lies in shells that aren't named, such as most elements' outer s, or in no orbital, as between the atoms. At the conduction-band bottom it is so large that the named shells are a poor description. Most metals' empty p shells aren't projected on, so their neighbours' counts and shares take in part of that weight.", "The remaining notes are on the crystal's structure and ground state.", "The crystal's relaxation moved far from the starting structure."]}, "run_times": {"this_property": ["Our DFT code, r²SCAN+rVV10 single point with density of states (20 atoms, 54 k-points, 392-point k-mesh for the density of states): 40 s on 16 vCPUs (AMD EPYC)."]}}